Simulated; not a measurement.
{"formula": "Ba2ZnO3", "space_group": "C2/c", "property": "quasiparticle band gap", "method": {"name": "G₀W₀ from r²SCAN with the DFT code's correction for the incomplete basis and the self-energy's off-diagonal terms, without phonons or spin–orbit coupling, but for the values that name the coupling", "program": "The DFT code, with the basis correction and the off-diagonal terms from", "known_error": "In our tests on 8 compounds of Zn, G₀W₀ from r²SCAN with the basis correction and the self-energy's diagonal alone missed 4 measured band gaps by 0.3 eV on average (by 11% in the median) and by 0.6 at worst, and was too wide in 3 and too narrow in 1. It lay from 0.13 eV below to 1.20 eV above the 4 measured optical gaps, which excitons can lower, and differed from them by 18% in the median. Spin–orbit coupling was included in those tests. This record also has the off-diagonal terms, which usually narrow the gaps of Zn's oxides. With them and with spin–orbit coupling, in 3 compounds of Zn, G₀W₀ from r²SCAN missed 3 measured band gaps by 0.2 eV on average (by 9% in the median) and by 0.3 at worst, and was too wide in 2 and too narrow in 1."}, "notes": ["For the gap with spin–orbit coupling, each band edge is moved as the coupling moves it in r²SCAN.", "Excitons absorb light below this gap: by some tens of meV in a covalent semiconductor, by up to several tenths of an eV in an oxide, and by 1 to 4 eV where molecular ions or separate groups, such as NO₂⁻ or VO₄³⁻, hold them.", "Coordinates of k are in the reciprocal axes of the conventional cell."], "caution": "Some of these results are doubtful; see the notes after them.", "values": {"band_gap_eV": 4.96, "gap_type": "direct, or nearly so", "valence_top_at": "Γ", "conduction_bottom_at": "Γ", "least_direct_gap_eV": 4.96, "numerical_error_eV": 0.25, "quasiparticle_weight_at_valence_top": 0.76, "quasiparticle_weight_at_conduction_bottom": 0.83, "gap_between_the_same_states_in_r²SCAN_eV": 3.45, "gap_between_the_same_states_with_bare_exchange_eV": 12.9, "band_gap_with_spin_orbit_eV": 4.96, "least_direct_gap_with_spin_orbit_eV": 4.96}, "structure": {"cell": {"a": 5.849, "b": 11.374, "c": 12.585, "beta": 93.29}, "sites": [["Ba", "8f", 0.2336, 0.2051, 0.3474], ["Ba", "8f", 0.2409, 0.1037, 0.925], ["Zn", "8f", 0.2294, 0.4983, 0.8362], ["O", "4e", 0, 0.003, 0.25], ["O", "4e", 0, 0.4063, 0.25], ["O", "8f", 0.1818, 0.3297, 0.8669], ["O", "8f", 0.2271, 0.0985, 0.5352]], "relaxed_in": "r²SCAN", "starting_structure": "a measured one from the Crystallography Open Database"}, "ground_state": {"method": "r²SCAN", "program": "dft", "energy_above_hull_meV_per_atom": 0, "band_gap_eV": 3.44, "magnetic_order": "none"}, "notes_on_the_results": {"notes": ["Other k-points, in another valley or along a flat band, lie so near an edge in energy that whether the gap is direct is too close to tell. Taken at face value, the valence band is 0.01 eV lower at a point near k = (0, 0.5, 0) than at Γ.", "On 24 k-points, with the screening and the empty bands cut off at 100 eV, G₀W₀'s gap is an unconverged 4.54 eV between the two states that form the edges with the basis correction, but before the bands mix. Extrapolating the mesh, from 9 and 24 points, changes that by −0.01 eV. The DFT code's own correction for the incomplete basis, taken from two further runs on that finer mesh, one without it and one with it and with the program's own choice of bands and screening cutoff, changes it by +0.52 eV. The self-energy's off-diagonal terms, which let the bands mix, are from one more run on that mesh, and change the gap by −0.09 eV. The numerical error is about ±0.25 eV, mostly from the basis. The basis's share of that error isn't measured for this crystal, but is taken as 40% of the correction, and at least 0.25 eV. That of the mixing isn't estimated, and is left out.", "Where r²SCAN mixes Zn's filled 3d levels into the valence top, the off-diagonal terms can undo part of that and raise the top, though no second code has checked by how much.", "The weights Z, the gaps between the same states and any remark on the bands' order are for the states before they mix.", "The compact d levels of Zn converge very slowly with the basis in GW, so where they form a band edge, the gap rests on the DFT code's correction for that basis, and may be off by a few tenths of an eV. Its accuracy isn't established for Zn, where the error may be larger.", "Spin–orbit coupling changes r²SCAN's gap by under 0.02 eV.", "The quasiparticle equation is linearised, but for the off-diagonal terms' effect, which is the difference between its roots with and without them. The weights Z are from the runs without the basis correction.", "The DFT code gives the quasiparticle levels and their correction for the basis, and our own scripts extrapolate them in k-points and interpolate them onto a denser mesh of k-points."]}, "run_times": {"this_property": ["G₀W₀@r²SCAN quasiparticle energies with their ground state (24 atoms, 9 k-points, 1,049 bands, 100 eV screening cutoff): 27 s on 16 vCPUs (AMD EPYC).", "G₀W₀@r²SCAN quasiparticle energies with their ground state (24 atoms, 24 k-points, 1,049 bands, 100 eV screening cutoff): 40 s on 60 vCPUs (Intel Xeon).", "r²SCAN single point with band energies, 2 runs (24 atoms, 24 k-points): 14 s (bands at 1 k-point) and 16 s (bands at 9 k-points) on 4 vCPUs (AMD EPYC).", "G₀W₀@r²SCAN quasiparticle energies without the basis correction, with their ground state (24 atoms, 24 k-points, 1,049 bands, 100 eV screening cutoff): 11 min on 4 vCPUs (Intel Xeon).", "G₀W₀@r²SCAN quasiparticle energies with the basis correction, with their ground state (24 atoms, 24 k-points, 632 bands, 100 eV screening cutoff): 10 min on 4 vCPUs (Intel Xeon).", "G₀W₀@r²SCAN quasiparticle energies with the basis correction and off-diagonal terms, with their ground state (24 atoms, 24 k-points, 632 bands, 100 eV screening cutoff): 9.2 min on 4 vCPUs (Intel Xeon).", "r²SCAN+SOC single point with band energies (24 atoms, 24 k-points, with a search for the band edges over many further k-points): 52 s on 16 vCPUs (AMD EPYC).", "Together these used 3.1 vCPU-hours."]}}